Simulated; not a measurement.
{"property": "binding of a point defect to a dislocation", "host": "GaAs", "host_structure": "zinc-blende", "dislocation": "perfect screw dislocation", "burgers_vector": "1/2⟨110⟩, 4.01 Å long", "line": "⟨110⟩", "form": "glide set, reconstructed with a double period, which in r²SCAN lies 0.04 eV/Å above the lowest form found", "defect": "Fe in place of Ga", "series": ["Substitutes for Ga, and its vacancy, at the perfect screw dislocation (glide set) in GaAs, by defect", "Fe in place of Ga at the dislocations of GaAs, by dislocation"], "definition": "The defect's energy in the perfect crystal less that at its best place found at the core, each over the same cell without it, so that a positive value means attraction. The defect is defined by the atoms added and removed, and may take any shape. The main value has the Fermi level at the middle of each method's own gap, and on each side the charge that HSE06 makes stable there, among those found. The cores' own bands keep their filling.", "cell": "A periodic cell of 576 atoms, 16.0 Å long along the line, has two straight dislocations of opposite sign. Each lies 20 Å from the nearest other, and the cell was strained to cancel its mean stress, except along the line. They were begun undissociated, and the cell is too small for widely split partials. One dislocation takes the defect.", "method": "Plane-wave PAW DFT in our DFT code, at 0 K, with no vibrations or spin–orbit coupling. Every run has a cutoff of 330 eV (the middle of its fade, and below the program's default for many elements), with our DFT code's larger frozen core for As, and Gaussian smearing of 0.01 eV. r²SCAN relaxed the structures, at its own lattice. The values in HSE06 and a dielectric-dependent r²SCAN hybrid (8.6% exact exchange, which is 1/ε∞ in r²SCAN) are single points on those. Each supercell's energy follows our DFT code's search for lower electronic states, magnetic ones included. The reference is a perfect supercell of 576 atoms with the same length along the line. Forces are under 0.02 eV/Å, at the k-point (¼, ¼, ¼). Charged cells have Kumagai and Oba's correction, with r²SCAN's static permittivity (a mean of 13.7), and the two cells are aligned by the potential at the atoms farthest from the cores. A charge counts only where our own test finds its carriers bound to the defect, and not spread through the cell or along a core. A carrier that only a hybrid's own relaxation would trap is missed.", "search": "At the core the learned potential PET-OMat made 63 relaxations, from unlike sites and from random leaps. At each charge of the main search another learned potential relaxed 43 starts. DFT relaxed 19 structures: the lowest of those and some sites picked for their strain or bonding, and at other charges its own lowest and some with a bond opened. The perfect crystal was searched likewise, with 4 in DFT.", "known_errors": "This kind of calculation missed its small check against measurements. In Si, r²SCAN binds neutral O 44% and neutral B 90% more strongly than measured, and neutral Au 53% more weakly, though measurements average over sites. A weaker check of sites, mostly against images of nitride alloys, passed with 9 of 10: in eight cases in GaN, AlN and diamond (four from one experiment) r²SCAN puts the solute on the observed side of the core, as its size alone would, and in GaN it picks the dislocation that gathers more Al, but not the one that gathers more Mg. Binding energies in other hosts, and the charge levels, are unchecked. In 15 repeats, a cell with 1.8 times the atoms changed r²SCAN's binding by 0.025 eV (3%) on average, and by up to 0.08 eV (20%) for a charged dopant in GaAs. In 5, a longer line changed it by 0.016 eV (1%) on average. In 29 random cases, two searches from different seeds, one twice as wide and neither with exchanges of atoms, gave main values within 0.05 eV in 25. For a vacancy and an interstitial in SiC they differed by 0.6 and 0.7 eV (19 and 66%). In 6 cases the energy at some charge differed by over 0.1 eV, so the other charges and the levels are less sure. On 67 bindings in 14 semiconductors, r²SCAN in VASP differed by 0.024 eV (2%) on average, and at most by 0.18 eV (43%), for Cu in InP. That leaves out five in which VASP ended in another spin state, and those in which it gave no value. In 58 tests of r²SCAN, PBEsol and RPBE on small cells, these settings gave forces within 0.5% of those at 600 eV with the default cores.", "charge": {"at_the_core": -1, "in_the_perfect_crystal": -1}, "binding_energy_eV": {"r²SCAN": 0.49, "HSE06": 0.49, "dielectric-dependent r²SCAN hybrid": 0.5}, "agreement": "All find attraction. They span 0.01 eV, or 2% of their mean size.", "by_charge": {"+2": {"r²SCAN at the core": "4 As at 2.47–2.51 Å, 3.0 μB, but not stable while the clean core is neutral, so the core itself may hold these carriers", "r²SCAN in the perfect crystal": "not calculated"}, "+1": {"r²SCAN at the core": "4 As at 2.48–2.51 Å, 4.0 μB", "r²SCAN in the perfect crystal": "leaves holes in a band"}, "0": {"r²SCAN at the core": "4 As at 2.44–2.48 Å, 3.0 μB", "r²SCAN in the perfect crystal": "4 As at 2.43 Å, 5.0 μB", "binding_eV": {"r²SCAN": 0.26, "HSE06": 0.37}}, "−1": {"r²SCAN at the core": "4 As at 2.46–2.50 Å, 4.0 μB", "r²SCAN in the perfect crystal": "4 As at 2.42 Å, 4.0 μB", "binding_eV": {"r²SCAN": 0.49, "HSE06": 0.49}}, "−2": {"r²SCAN at the core": "leaves electrons in a band", "r²SCAN in the perfect crystal": "4 As at 2.37 Å, 3.0 μB, and metastable, as freeing carriers to a band gains 0.41 eV"}}, "charge_levels": {"about": "Transitions between the charges that count, in eV above the perfect crystal's valence edge, so with no shallow, hydrogen-like ones. HSE06 has only the charges that r²SCAN makes stable, or nearly so, in or near its gap, at the core or in the crystal. The core's are given only within the window in which the clean core stays neutral, as judged by the clean array's bands and by opening a bond to trap two carriers. Here it's narrowed by a deeper trap, which separate runs found by relaxing a guest's charged form without the guest.", "r²SCAN": {"crystal's_gap": 0.96, "in_the_perfect_crystal": {"0/−1": 0.48}, "window": [0.14, 0.79], "at_the_core": {"0/−1": 0.25}, "binding_eV_with_the_Fermi_level_at_the_window's_ends": [0.26, 0.49]}, "HSE06": {"crystal's_gap": 1.36, "in_the_perfect_crystal": {"0/−1": 0.36}, "window": [0.17, 1.1], "at_the_core": {"+1/−1": 0.41}, "binding_eV_with_the_Fermi_level_at_the_window's_ends": [0.79, 0.49]}}, "by_place": {"about": "r²SCAN's binding at each unlike place that it relaxed, with the charge 0 there and in the perfect crystal.", "columns": ["x from the core's middle (Å)", "y", "the clean site's volume (% over the crystal's)", "nearest atoms", "binding (eV)"], "rows": [[2.7, 0.5, 5.6, "4 As at 2.44–2.48 Å, with 3 μB, for 5 in the crystal", 0.26], [0.4, -2.8, 5.7, "4 As at 2.44–2.47 Å, with 3 μB, for 5 in the crystal", 0.24], [-3.0, -2.6, 2.4, "4 As at 2.40–2.55 Å", 0.2], [2.9, 0.6, -0.4, "4 As at 2.40–2.48 Å", 0.09], [-4.4, 0.6, -3.1, "4 As at 2.41–2.45 Å", 0.08], [9.8, -9.3, 0.2, "4 As at 2.43 Å", 0.01, "between the dislocations"], [-1.1, 0.7, 5.5, "3 As + 1 Ga at 2.39–2.65 Å", -0.09]]}, "structures_in_r²SCAN": {"about": "Of the main states. Atoms are given in Å from the guest, with z along the line, and at the core y normal to {111}. The crystal's nearest neighbours are 2.45 Å apart. A Löwdin charge depends on its basis, and suits only a comparison of the two places.", "clean_core": {"period_ang": 8.02, "in_8.02_ang_of_line": {"rings_of_3_4_5_or_7_atoms": {"5": 4, "7": 8}, "atoms_without_their_four_usual_neighbours": {"As bonded to 1 As and 3 Ga": 2, "Ga bonded to 3 As and 1 Ga": 2}}, "shortest_and_longest_bonds_ang": {"Ga–As": [2.39, 2.62], "As–As": [2.59, 2.59], "Ga–Ga": [2.61, 2.61]}, "least_and_greatest_bond_angle_deg": [91, 127]}, "at_the_core": {"ang_from_the_core's_middle": 2.8, "clean_site's_Voronoi_volume_percent_over_the_crystal's": 5.6, "clean_site's_neighbours": {"As": 4}, "electron's_potential_energy_at_the_clean_site_over_the_far_atoms'_eV": -0.14, "nearest_atoms": "4 As at 2.46–2.50 Å", "ang_off_its_site": 0.1, "host_atoms_that_moved_over_0.3_bonds": 0, "Lowdin_charge_e": 0.97, "moment_added_to_the_cell_muB": 4.0, "guest's_Hirshfeld_moment_muB": 3.37, "charge_correction_eV": 0.05, "atoms": ["Fe 0.00 0.00 0.00", "As -2.03 -0.98 -0.98", "As 1.13 -0.82 2.04", "As 1.34 -0.96 -1.85", "As -0.08 2.33 0.88", "Ga -1.29 3.21 -1.00", "Ga -3.71 0.11 0.44", "Ga 0.15 -0.09 -3.76", "Ga 1.28 -3.26 1.74", "As -0.07 2.35 -3.16", "Ga 2.20 3.21 0.65", "Ga 3.58 -0.06 -1.81", "Ga 3.45 -0.04 2.20", "Ga -2.19 -3.39 -0.71", "Ga 0.19 -0.04 4.22", "As -2.10 -0.99 -3.56", "Ga 1.34 -3.36 -2.28", "As -3.62 2.45 -0.49", "As 3.42 2.38 -1.42"]}, "in_the_perfect_crystal": {"nearest_atoms": "4 As at 2.42 Å", "ang_off_its_site": 0.0, "host_atoms_that_moved_over_0.3_bonds": 0, "Lowdin_charge_e": 0.96, "moment_added_to_the_cell_muB": 4.0, "guest's_Hirshfeld_moment_muB": 3.33, "charge_correction_eV": 0.05, "atoms": ["Fe 0.00 0.00 0.00", "As 1.15 -0.81 1.97", "As -0.01 2.42 0.00", "As -2.29 -0.80 0.00", "As 1.15 -0.81 -1.97", "Ga 0.02 -0.02 3.98", "Ga -2.32 -3.24 0.00", "Ga 2.28 3.26 0.00", "Ga 0.03 -0.02 -3.98", "Ga -3.47 -0.02 1.97", "Ga -1.14 3.28 1.97", "Ga -3.47 -0.02 -1.98", "Ga -1.14 3.28 -1.98", "Ga 3.45 -0.02 2.01", "Ga 1.17 -3.25 2.01", "Ga 3.45 -0.02 -2.02", "Ga 1.17 -3.24 -2.02"]}}, "run_times": ["r²SCAN relaxation of the host alone in the dipole's cell, with a search for lower electronic states, in our DFT code (576 atoms): 50 s on one H100.", "a search of a defect's sites and shapes, with the learned potential PET-OMat, 2 runs (576 atoms): 202 to 212 s each on 16 vCPUs (AMD EPYC).", "r²SCAN relaxation of the defect in the dipole's cell, with a search for lower electronic states, in our DFT code, 19 runs (576 atoms): 113 to 329 s each on one H100.", "relaxations with a learned potential, and not DFT, 9 runs (576 atoms): 3 to 8 s each on one shared H100.", "r²SCAN relaxation of the host after the guest has left, in the dipole's cell, with a search for lower electronic states, in our DFT code, 2 runs (576 atoms): 67 s each on one H100.", "HSE06 single point of the defect in the dipole's cell, with a search for lower electronic states, in our DFT code, 5 runs (576 atoms): 434 to 609 s each on one H100.", "HSE06 single point of the host alone in the dipole's cell, with a search for lower electronic states, in our DFT code (576 atoms): 85 s on one H200.", "r²SCAN relaxation of carriers that the clean core traps, in the dipole's cell, with a search for lower electronic states, in our DFT code, 3 runs (576 atoms): 52 to 392 s each on one H200.", "HSE06 single point of carriers that the clean core traps, in the dipole's cell, with a search for lower electronic states, in our DFT code, 2 runs (576 atoms): 87 to 94 s each on one H200.", "r²SCAN relaxation of carriers that the clean core traps, in the dipole's cell, with a search for lower electronic states, in our DFT code (576 atoms): 57 s on one H100.", "dielectric-dependent r²SCAN hybrid single point of the defect in the dipole's cell, with a search for lower electronic states, in our DFT code (576 atoms): 541 s on one H100.", "dielectric-dependent r²SCAN hybrid single point of the host alone in the dipole's cell, with a search for lower electronic states, in our DFT code (576 atoms): 117 s on one H200.", "r²SCAN relaxation of the host alone in the perfect supercell, with a search for lower electronic states, in our DFT code (576 atoms): 41 s on one H100.", "r²SCAN relaxation of the defect in the perfect supercell, with a search for lower electronic states, in our DFT code, 3 runs (576 atoms): 116 to 162 s each on one H200.", "r²SCAN relaxation of the defect in the perfect supercell, with a search for lower electronic states, in our DFT code (576 atoms): 129 s on one H100.", "HSE06 single point of the defect in the perfect supercell, with a search for lower electronic states, in our DFT code, 2 runs (576 atoms): 608 to 630 s each on one H200.", "HSE06 single point of the host alone in the perfect supercell, with a search for lower electronic states, in our DFT code (576 atoms): 87 s on one H200.", "dielectric-dependent r²SCAN hybrid single point of the defect in the perfect supercell, with a search for lower electronic states, in our DFT code (576 atoms): 501 s on one H200.", "dielectric-dependent r²SCAN hybrid single point of the host alone in the perfect supercell, with a search for lower electronic states, in our DFT code (576 atoms): 114 s on one H200."]}